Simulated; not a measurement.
{"formula": "YbGeBr4", "space_group": "P2/m", "property": "refractive index and optical absorption", "method": {"name": "r²SCAN+rVV10 by independent particles, moved to HSE06's gap, without excitons, local fields, phonons or spin–orbit coupling", "program": "dft", "known_error": "We have no test on compounds of ytterbium, and in our tests on 54 other crystals with direct gaps over 1.2 eV, it missed the refractive index measured below the gap by 3% on average."}, "notes": ["The onsets share the error of HSE06's gap. In our tests on two compounds of divalent ytterbium, HSE06's gap without spin–orbit coupling was 0.3 and 0.85 eV narrower than the measured one.", "HSE06 puts ytterbium's filled 4f levels too high, so a gap that starts from them is too narrow, and far too narrow with the coupling.", "Coordinates of k are in the reciprocal axes of the conventional cell.", "The remaining notes are on the crystal's structure and ground state.", "r²SCAN binds trivalent Yb too weakly, by about 0.6 eV for each Yb atom beyond its usual error, and divalent YbCl₂ by 0.4, in our tests against measurement.", "r²SCAN puts ytterbium's filled 4f states too high, so the real gap may be much wider than r²SCAN's.", "With spin–orbit coupling a gap in r²SCAN+rVV10 is usually too narrow, so it needn't be nearer the real one than the gap without."], "caution": "Some of these results are doubtful; see the notes after them.", "values": {"refractive_index_at_long_wavelengths": 2.15, "electronic_permittivity": 4.61, "refractive_index_at_589_nm": 2.54, "refractive_index_at_589_nm_by_polarisation": {"along a": 2.12, "along c": 2.72, "along b": 2.77}, "birefringence_at_long_wavelengths": 0.193, "birefringence_at_589_nm": 0.651, "abbe_number": null, "onset_of_direct_absorption_at_1_per_μm_eV": 2.03, "onset_above_band_gap_eV": 0.05, "onset_of_direct_absorption_at_10_per_μm_eV": 2.23, "direct_absorption_at_589_nm_per_μm": 3.6, "efficiency_of_an_ideal_solar_cell_0.5_μm_thick_by_direct_absorption_percent": 21.7}, "structure": {"cell": {"a": 6.282, "b": 4.097, "c": 7.064, "beta": 89.94}, "sites": [["Yb", "1a", 0, 0, 0], ["Ge", "1f", 0, 0.5, 0.5], ["Br", "2m", 0.2515, 0, 0.3374], ["Br", "2n", 0.2558, 0.5, 0.8296]], "relaxed_in": "r²SCAN+rVV10", "starting_structure": "a calculated one from the Open Quantum Materials Database"}, "ground_state": {"method": "r²SCAN+rVV10", "program": "dft", "energy_above_hull_meV_per_atom": 68, "magnetic_order": "none"}, "notes_on_the_results": {"notes": ["The shift to HSE06's gap, of 1.76 eV, is probably set by d or f levels. It would then be false for the other transitions, and this spectrum far from the real one.", "Every transition is moved up by 1.76 eV, which makes the least direct gap 1.98 eV, as in HSE06. That is also its band gap.", "The transition across r²SCAN+rVV10's least direct gap, at the zone-boundary point k = (0, 0, 0.5), is forbidden or nearly so: its Kane energy 2|p|²/m is under 0.01 eV. The first transition at that point whose mean Kane energy is 1 eV or more lies 3.05 eV higher.", "The polarisations' onsets lie close together: their spread, from where one reaches 1 per μm to where all do, is 0.07 eV.", "Up to 9 eV, the mean ε₂, smoothed by 0.1 eV, has 5 peaks, of which the lowest in energy and the most prominent are 2.3 at 2.3 eV, 1.3 at 3.2 eV, 7.2 at 6.2 eV and 9.0 at 7.5 eV.", "Light of 589 nm lies above the direct gap, so the index there is the real part of a complex one, which we haven't tested and which can change fast with the wavelength. The mean index doesn't rise from 656 nm to 486, where it is 2.35 and 2.04, so it has no Abbe number.", "The mean indices, the absorption, its onsets and the efficiency are from n and k averaged over the three principal polarisations, whose permittivities are the eigenvalues of the complex tensor. The electronic permittivity is the mean of those eigenvalues in the static limit, and so needn't be the mean index squared. At 589 nm the three polarisations have indices of 2.14, 2.71 and 2.77, and coefficients 4πk/λ of 5.8, 3.1 and 2.0 per μm. The principal polarisations aren't all linear here, so their indices differ from those of linear ones, which give the birefringence. Where the polarisations differ much, a real film or powder can be far from their mean, depending on its grains' size and orientation.", "Sunlight (AM1.5G) offers 15.1 mA/cm² above the band gap of 1.98 eV, of which a film 500 nm thick on a mirror, with no reflection at its front, absorbs 14.1. With only the radiative loss of a perfect absorber with that gap, a film's efficiency would be 21.7%. That is as uncertain as the absorption near the edge.", "The shift exceeds the gap that it corrects, so the strength of the absorption near the edge is uncertain. Local fields would lower the index and the absorption most for light polarised perpendicular to its layers. In our tests on four layered semiconductors, that index less the one within the layers was 0.2 to 0.6 too high, so a large birefringence may be half the real one, and a small one many times too small or of the wrong sign. r²SCAN+rVV10 misplaces the f levels of Yb, so the transitions from or to them are unreliable.", "Spin–orbit coupling, which is left out, narrows the least direct gap by 0.60 eV, and may move the onsets by as much. The absorption at 589 nm could then be much stronger. A solar cell's efficiency could be far from this one."]}, "run_times": {"this_property": ["HSE06 single point with band energies (6 atoms, 105 k-points, bands at 11 k-points): 74 s on 16 vCPUs (AMD EPYC).", "r²SCAN+rVV10 single point with independent-particle optics (6 atoms, 180 k-points, 71 bands, k·p interpolation between the k-points): 1.7 min on 4 vCPUs (Intel Xeon).", "r²SCAN+rVV10 single point with independent-particle optics (6 atoms, 180 k-points, 1 k-point for the optics, 14 empty bands): 59 s on 4 vCPUs (Intel Xeon).", "Together these used 30 vCPU-minutes."]}}